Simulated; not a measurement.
{"formula": "PbBPO5", "space_group": "P3_121", "property": "Seebeck coefficient against doping and temperature", "of": {"carriers": "electrons"}, "method": {"name": "Boltzmann equation at a constant relaxation time, on HSE06's bands with spin–orbit coupling, as our own script fitted them to its levels and r²SCAN's", "program": "The DFT code and BoltzTraP2 26.3.1", "known_error": "In our only tests with gaps over 1 eV in r²SCAN, on three oxides and TiCoSb, whose gaps reach 2.2 eV, it fell short of all 14 measured coefficients, typically by a third."}, "notes": ["BoltzTraP2 interpolated the bands from 85 k-points that symmetry leaves distinct, and misses further points near the edges by about 1 meV.", "Each mass is that of one parabolic band with as many electrons and the same conductivity or Seebeck coefficient.", "The values without an axis are for grains of all orientations side by side.", "While one sign of carrier conducts, the coefficient depends on how the relaxation time changes with energy, and not on its length. The second set of values has scattering in proportion to the density of states, which in doped crystals missed measurements by more, nearly always falling short, and sometimes had the wrong sign.", "The highest power factor is sought among the dopings of 10¹⁷ to 10²¹ per cm³ that give the coefficient the carriers' own sign, and leave the Fermi level within 0.5 eV of the gap.", "Doping only moves the Fermi level in the static crystal's bands, which is crude at 10²¹ per cm³. Phonon drag and polarons are left out, and whether the crystal can be so doped or so heated isn't calculated.", "The remaining notes are on the crystal's structure and ground state.", "The gap in r²SCAN is typically 20 to 30% too narrow, by our tests.", "With spin–orbit coupling a gap in r²SCAN is usually too narrow, so it needn't be nearer the real one than the gap without."], "values": {"net_doping_per_cm3": [1e+18, 1e+19, 1e+20, 1e+21], "seebeck_coefficient_microvolt_per_K": {"300 K": [-628, -430, -235, -71], "600 K": [-709, -511, -314, -128], "900 K": [-753, -555, -357, -164]}, "seebeck_coefficient_with_scattering_by_density_of_states_microvolt_per_K": {"300 K": [-572, -374, -180, -22], "600 K": [-655, -457, -260, -76], "900 K": [-706, -508, -310, -120]}, "seebeck_coefficient_by_axis_microvolt_per_K": {"a": {"300 K": [-622, -424, -228, -56], "600 K": [-699, -500, -303, -118], "900 K": [-744, -546, -348, -156]}, "c": {"300 K": [-636, -439, -246, -88], "600 K": [-723, -524, -327, -140], "900 K": [-764, -565, -368, -173]}}, "conductivity_over_relaxation_time_1e18_per_ohm_m_s": {"300 K": [0.014, 0.14, 1.4, 9.2], "600 K": [0.0091, 0.091, 0.88, 6.8], "900 K": [0.0063, 0.063, 0.62, 5.2]}, "conductivity_over_relaxation_time_by_axis_1e18_per_ohm_m_s": {"a": {"300 K": [0.013, 0.13, 1.2, 7.5], "600 K": [0.0077, 0.077, 0.75, 5.4], "900 K": [0.0051, 0.051, 0.5, 4.0]}, "c": {"300 K": [0.017, 0.17, 1.6, 13], "600 K": [0.012, 0.12, 1.2, 9.6], "900 K": [0.0087, 0.087, 0.86, 7.4]}}, "fermi_level_above_the_conduction_band_bottom_eV": {"300 K": [-0.13, -0.07, -0.01, 0.09], "600 K": [-0.33, -0.21, -0.08, 0.06], "900 K": [-0.54, -0.36, -0.18, 0.01]}, "conductivity_mass_in_electron_masses": {"300 K": [2.0, 2.0, 2.0, 3.1], "600 K": [3.1, 3.1, 3.2, 4.1], "900 K": [4.5, 4.5, 4.6, 5.5]}, "seebeck_mass_in_electron_masses": {"300 K": [2.8, 2.8, 2.8, 2.4], "600 K": [2.7, 2.7, 2.6, 2.5], "900 K": [2.5, 2.5, 2.5, 2.3]}, "highest_power_factor_over_relaxation_time_1e10_W_per_m_K2_s": {"300 K": 8.5, "600 K": 13, "900 K": 14}, "doping_at_that_power_factor_per_cm3": {"300 K": 2e+20, "600 K": 5e+20, "900 K": 7e+20}, "seebeck_coefficient_at_that_power_factor_microvolt_per_K": {"300 K": -171, "600 K": -184, "900 K": -192}, "gap_of_these_bands_eV": 5.47}, "structure": {"cell": {"a": 6.929, "c": 6.875}, "sites": [["Pb", "3a", 0.3897, 0, "1/3"], ["B", "3a", 0.902, 0, "1/3"], ["P", "3b", 0.4009, 0, "5/6"], ["O", "3b", 0.9564, 0, "5/6"], ["O", "6c", 0.1381, 0.5824, 0.3102], ["O", "6c", 0.1473, 0.3328, 0.0396]], "relaxed_in": "r²SCAN", "starting_structure": "a calculated one from the Materials Project"}, "ground_state": {"method": "r²SCAN", "program": "dft", "energy_above_hull_meV_per_atom": 0, "magnetic_order": "none"}, "notes_on_the_results": {"notes": ["The bands are r²SCAN's, corrected by a fit to HSE06's own levels at 36 k-points. Near the edges the fit misses a point that is left out of it by about 5 meV, on average.", "The bands have a gap of 5.47 eV, against a gap of 4.42 eV in r²SCAN with spin–orbit coupling.", "Within 0.3 eV of their bottom, the conduction bands have minima at L (3 valleys) and at H (2 valleys, 0.15 eV higher). Valleys with a barrier of under 15 meV between them count as one."]}, "run_times": {"this_property": ["r²SCAN+SOC single point with band energies, 6 runs (24 atoms, 48 k-points): from 18 s (bands at 5 k-points) to 60 s (bands at 51 k-points) on 16 vCPUs, summing to 3.4 min.", "Gaussian-process model of a hybrid's correction to the bands, 3 runs: 1 to 2 s each on 4 vCPUs (AMD EPYC), summing to 4 s.", "HSE06+SOC single point with band energies, 3 runs (24 atoms, 18 k-points, light settings): from 2.2 min (bands at 9 k-points) to 3.2 min (bands at 12 k-points) on 32 vCPUs (AMD EPYC), summing to 8.0 min.", "BoltzTraP2, band interpolation and Boltzmann transport (24 atoms, 24 bands, 85 irreducible k-points): 6 s on 4 vCPUs (AMD EPYC).", "BoltzTraP2, band interpolation and search for valleys (24 atoms, 24 bands, 85 irreducible k-points): 3 s on 4 vCPUs (AMD EPYC).", "Together these used 5.1 vCPU-hours."]}}